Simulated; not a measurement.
{"formula": "Ag14ZnSn", "space_group": "Amm2", "property": "orbital make-up of the electronic states", "method": {"name": "r²SCAN, with Löwdin's projections of the states", "program": "our DFT code", "known_error": "In our tests on 61 crystals, our DFT code and VASP agreed within 0.05 eV on a centre and 1 point on a share nine times in ten, but another choice of orbitals often changes a share by 10 to 60% of itself, and typically moves a centre by 0.1 eV, or by 0.3 for an early metal's d and 0.7 for a metal's p."}, "notes": ["Our DFT code projects the states on free atoms' orbitals, made orthogonal by Löwdin's method, and our own script averages over energy, so counts and shares are approximate.", "A shell's centre is the mean energy of the middle 80% of its filled states, over all its element's atoms, and its marks are the means around their 10% and 90% points. Its count includes its share of the bonds, so a formally empty shell has one too.", "In our tests against measurement (in arXiv:1505.05245 and arXiv:2007.11150), r²SCAN put the d states of Zn and Cd 1.6 to 3.2 eV too high.", "Energies are from the Fermi level, and states are counted down to −12 eV, or −17 for Zn 3d, Sn 5s and Sn 5p. A shell may have gaps between its marks, so its centre is a mean and needn't be a level. Weight in a distant band can pull a mark far out, and the centre too.", "Densities of states are of both spins, and are converged to about 5%, except beside narrow peaks and in dips. Those at the Fermi level are averaged over about 0.1 eV, so beside a steep edge they take in its tail.", "These states are calculated without spin–orbit coupling, which would split Sn 5p.", "The remaining notes are on the crystal's structure and ground state.", "r²SCAN puts grey tin, the reference for Sn, about 0.1 eV per atom too far below white tin, the metal (against the real difference in Mehl et al., arXiv:2010.07168). So a metal's formation energy can be about 0.1 eV too high for each Sn atom, as our fit to measured intermetallics also finds, with a wide scatter. That changes its energy above the hull only where elemental Sn is a competing phase."], "caution": "Some of these results are doubtful; see the notes after them.", "structure": {"cell": {"a": 9.511, "b": 5.833, "c": 10.087}, "sites": [["Ag", "2a", 0, 0, 0], ["Ag", "2a", 0, 0, 0.5005], ["Ag", "4c", 0.2448, 0, 0.1665], ["Ag", "4c", 0.2513, 0, 0.6687], ["Ag", "4d", 0, 0.2487, 0.7505], ["Ag", "4e", 0.5, 0.2488, 0.0837], ["Ag", "8f", 0.2487, 0.2461, 0.9177], ["Zn", "2b", 0.5, 0, 0.8329], ["Sn", "2b", 0.5, 0, 0.3336]], "relaxed_in": "r²SCAN", "starting_structure": "a calculated one from the Alexandria database"}, "values": {"filled_shells": {"Ag 4d": {"electrons_per_atom": 9.9, "centre_eV": -4.84, "lower_mark_eV": -6.2, "upper_mark_eV": -3.5}, "Zn 3d": {"electrons_per_atom": 10.0, "centre_eV": -7.72, "lower_mark_eV": -7.8, "upper_mark_eV": -7.3}, "Sn 5s": {"electrons_per_atom": 1.7, "centre_eV": -7.66, "lower_mark_eV": -9.8, "upper_mark_eV": -1.8}, "Sn 5p": {"electrons_per_atom": 3.3, "centre_eV": -3.63, "lower_mark_eV": -6.8, "upper_mark_eV": -0.6}}, "states_at_the_fermi_level_per_eV_per_atom": 0.29, "mean_states_per_eV_per_atom_in_ranges_from_the_fermi_level": {"−1.5 to 0 eV": 0.26, "−0.3 to 0 eV": 0.31, "0 to 0.3 eV": 0.26, "0 to 1.5 eV": 0.26}, "shares_at_the_fermi_level_percent": {"Ag 4d": 13, "Sn 5p": 11, "Sn 5s": 2, "the rest": 73}, "states_at_the_fermi_level_per_eV_per_atom_of_its_element": {"Ag 4d": 0.042, "Zn 3d": 0.007, "Sn 5s": 0.11, "Sn 5p": 0.52}}, "ground_state": {"method": "r²SCAN", "program": "our DFT code", "energy_above_hull_meV_per_atom": 21, "magnetic_order": "none"}, "notes_on_the_results": {"notes": ["Within 1.5 eV of the Fermi level the density of states, per eV and atom and averaged over about 0.1 eV, is highest (0.31) at −0.15 eV. Within 1.5 eV of the Fermi level it is lowest (0.22) at −1.00 eV.", "The rest of the states lies in shells that aren't named, such as most elements' outer s, or in no orbital, as between the atoms. At the Fermi level it is so large that the named shells are a poor description. Most metals' empty p shells aren't projected on, so their neighbours' counts and shares take in part of that weight."]}, "run_times": {"this_property": ["Our DFT code, r²SCAN single point with density of states (16 atoms, 196 k-points, 1,183-point k-mesh for the density of states): 2.9 min on 16 vCPUs (Intel Xeon)."]}}